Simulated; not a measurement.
{"formula": "Na2AgCrBr6", "space_group": "R3", "property": "magnetocrystalline anisotropy and orbital moments", "method": {"name": "r²SCAN with spin–orbit coupling, in the projected form, by second variation", "program": "dft", "known_error": "On insulators with first-row d³ or high-spin d⁵ ions in our tests, it missed the measured anisotropy by up to 0.35 meV per magnetic atom. On eight of those in the DFT code, second variation missed by up to 0.13 meV, which was half of that crystal's measured value, and gave the wrong sign for one with a tiny anisotropy. r²SCAN has no unique form for spins that can tilt. On 60 random magnets with small cells, in the DFT code but with older PAW data and coarser k-meshes, the spin–orbit part in its multicollinear form, which we trust less, differed from the projected form's by a median of 21%, and had the other sign for 6. In the projected form, second variation came within 10% of self-consistent runs for 56 of the 58 of those that had both."}, "notes": ["These values belong to the calculated collinear order, which may well not be the real one, and another order would have others.", "The anisotropy is for 0 K, and includes the dipolar energy. We haven't tested the orbital moments against measurements.", "An element's sites are numbered as they come in the structure.", "The remaining notes are on the crystal's structure and ground state.", "In our tests on five chlorides and bromides, the gap in r²SCAN with a U was up to 1.5 eV too narrow.", "r²SCAN+U+rVV10 can choose the wrong magnetic order, or give one to a crystal that really has none."], "caution": "Some of these results are doubtful; see the notes after them.", "structure": {"cell": {"a": 7.052, "c": 18.358}, "sites": [["Na", "3a", 0, 0, 0], ["Na", "3a", 0, 0, 0.4884], ["Ag", "3a", 0, 0, 0.1963], ["Cr", "3a", 0, 0, 0.6894], ["Br", "9b", 0.0194, 0.3926, 0.4345], ["Br", "9b", 0.0569, 0.6936, 0.2743]], "relaxed_in": "r²SCAN+U+rVV10 (U = 1 eV on Cr)", "starting_structure": "a calculated one from the Alexandria database"}, "values": {"anisotropy_constant_MJ_per_m3": -0.012, "anisotropy_energy_meV_per_magnetic_atom": -0.02, "easy_plane_at_right_angles_to": "c", "direction_is_clear_of_the_known_error": false, "spin_magnetisation_T": 0.13, "orbital_moments_μB": {"spins along c": {"Ag": 0.003, "Cr": 0.008, "Br1": 0.003, "Br2": 0.002}, "spins along a": {"Ag": 0.002, "Cr": 0.011, "Br1": 0.003, "Br2": 0.003}}}, "ground_state": {"method": "r²SCAN+U+rVV10", "program": "dft", "energy_above_hull_meV_per_atom": 44, "magnetic_order": "ferromagnetic", "kind_of_order_is_decided_in_this_method": false}, "notes_on_the_results": {"notes": ["Spin–orbit coupling is added to the collinear state by second variation. In r²SCAN the spin moments within atomic spheres are Cr 2.89 μB. This calculation leaves out the U, so its moments and gap differ from the ground state's. Without spin–orbit coupling, and on a rough k-mesh, the gap is about 1.7 eV.", "The spins come out lying in the plane at right angles to c. Along c they cost 0.0198 meV per magnetic atom more, so K = −0.0120 MJ/m³. K is less than semilocal functionals usually miss by in an insulator, so which direction is easier isn't settled.", "In meV per magnetic atom, the energy along a less that along c is made of −0.0192 from spin–orbit coupling in second variation and −0.0005 from the dipolar fields between the atoms (without a sample's shape). Half the change in each element's spin–orbit energy is Na +0.0000, Ag −0.0031, Cr +0.0118, Br −0.0272. That splits what two elements cause together equally between them, and would add up to the first part if second order were exact.", "Orbital moments are means over a site's atoms, projected on orthogonalised (Löwdin) atomic orbitals, in second variation, and positive where parallel to the atom's spin.", "The anisotropy field 2|K|/M would be 0.228 T, but no field, magnetic hardness or energy product is given as a value, since K's sign isn't settled.", "The dipolar part is summed over the spin density of the run without spin–orbit coupling. It leaves out each atom's field on itself, taking an atom to be all the points that lie nearest to it. With touching spheres as the atoms, it would be −0.0006 meV per magnetic atom, in place of −0.0005.", "In its projected form, r²SCAN sees the spin density only along the direction that is being tested, so a tilt of the spins away from that direction has no exchange field.", "The finest k-mesh has 400 points, with a smearing of 0.05 eV. The directions are compared by their free energies at that smearing. The PAW data and the cutoff, of 528 eV, are the defaults of the DFT code.", "The remaining notes are on the crystal's structure and ground state.", "The magnetic order is undecided, since the lowest states are too close to rank with confidence. The spins lie 7.1 Å or more apart and hardly couple, so they would be paramagnetic at all but the lowest temperatures.", "The gap depends on the order: in r²SCAN+U+rVV10 and on the same k-points, another state, with opposed spins and no net moment, has a gap that is 0.13 eV wider."]}, "run_times": {"this_property": ["r²SCAN single point (10 atoms, 50 k-points, spin-polarised): 13 s on 4 vCPUs (Intel Xeon).", "NumPy and SciPy, dipolar sum over the spin density: 7 s on 4 vCPUs (Intel Xeon).", "r²SCAN single point with force-theorem magnetic anisotropy, continued from the converged state, 2 runs (10 atoms, 50 k-points, spin-polarised): 36 s and 94 s (400-point k-mesh for the non-self-consistent bands) on 4 vCPUs (Intel Xeon).", "Together these used 10 vCPU-minutes."]}}